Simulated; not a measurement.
{"formula": "Sr2InTaO6", "space_group": "C2/m", "property": "point defect", "of": {"defect": "Ti on Ta's site"}, "method": {"name": "HSE06 supercell at one k-point, with the atoms held where r²SCAN left them after a search in PBEsol, and corrected for its size", "program": "VASP 6.6.1, with our DFT code for the band gap and the permittivities, and pydefect 0.10.1 for the correction", "known_error": "Only two deep acceptors' levels were checked, which were 0.06 and 0.13 eV deeper than measured; it binds localised holes less deeply than our study in r²SCAN, by up to 2 eV in the widest gaps."}, "notes": ["Charges from +3 to −2 were calculated, in a supercell of 60 atoms whose images lie 9.9 Å apart. There, at one mean-value k-point, away from Γ, VASP relaxed 22 defect structures with PBEsol, and then, with r²SCAN, the best at each charge that the defect held. A relaxation stops, often at its first step in the second functional, once it is predicted to gain under 4 meV more in the first or 8 meV in the second, and that gain is counted. One that runs out of steps may have up to 50 meV left. The size correction (after Kumagai and Oba) uses a static permittivity of 18 to 32 by axis.", "Where Ti has a partly filled d or f shell, its levels are less sure, since its structures and spins come from semilocal functionals, and a hybrid too can misplace such a shell.", "This Ti has no valence electron left to give once the defect's charge is −1, so at +1 the further holes are on the host's atoms. Only the nearest neighbours are listed, so longer bonds may be left out.", "The remaining notes are on the crystal's structure and ground state.", "In a wide-gap oxide of Ti, V, Nb, Ta, Mo or W, the gap in r²SCAN is typically 0 to 15% below the measured edge of absorption, by our tests."], "caution": "Some of these results are doubtful; see the notes after them.", "structure": {"cell": {"a": 9.923, "b": 5.746, "c": 5.785, "beta": 125.39}, "sites": [["Sr", "4i", 0.2495, 0, 0.7412], ["In", "2a", 0, 0, 0], ["Ta", "2d", 0, 0.5, 0.5], ["O", "4i", 0.261, 0, 0.1848], ["O", "8j", 0.0415, 0.2585, 0.3029]], "relaxed_in": "r²SCAN", "starting_structure": "a calculated one from the Materials Project"}, "values": {"host_band_gap_eV": 5.72, "stable_charges": [1, -1, -2], "transition_levels": [{"charges": "+1/-1", "above_valence_band_eV": 1.15, "below_conduction_band_eV": 4.57}, {"charges": "-1/-2", "above_valence_band_eV": 5.0, "below_conduction_band_eV": 0.72}]}, "ground_state": {"method": "r²SCAN", "program": "our DFT code", "energy_above_hull_meV_per_atom": 0, "magnetic_order": "none"}, "notes_on_the_results": {"notes": ["VASP then ran HSE06 on five of the defect's structures and on the perfect cell, with the atoms held. Those are the states that were stable in r²SCAN or might become so, with any other spin that lay lowest in PBEsol but that neither of the two could hold, and the hybrid hasn't tested any other charge. The valence-band top is the perfect cell's highest level, moved by r²SCAN's step from its k-point to the true top, and the gap of 5.7 eV is HSE06's by our DFT code. These values leave out spin–orbit coupling, which narrows the ground state's gap by 0.02 eV.", "As the Fermi level rises through the gap, the defect's charge goes from +1 to −1, then −2. (+1/−1) lies 1.15 eV above the valence-band top and 4.57 eV below the conduction-band bottom. It takes more than one electron at once (negative U), and there the charge 0 lies 0.26 eV higher. (−1/−2) lies 5.00 eV above the valence-band top and 0.72 eV below the conduction-band bottom.", "Counting from the valence-band top, the study from r²SCAN's energies, in the same gap, has (+1/0) unsettled at 0.94 eV; (0/−1) at 1.16 eV; (−1/−2) at 5.42 eV. That study's energy at a charge of 0 isn't plain r²SCAN's, whose self-interaction tends to spread a carrier. The trapped hole's energy is taken from its orbital, as calculated in the same structure without that carrier.", "At a charge of −1, it has 6 O at 1.97 Å, where Ta had 6 O at 1.99 Å. At a charge of −2, with one unpaired electron and 94% of the atoms' spin on one Ti, it has 6 O at 2.01 to 2.08 Å, where Ta had 6 O at 1.99 Å. At a charge of +1, it has 6 O at 1.83 to 2.13 Å, where Ta had 6 O at 1.99 Å, and lies 0.3 Å off the site, and one O atom has moved 0.9 Å off its site, and two O have formed a bond of 1.53 Å.", "At a charge of +1, HSE06 leaves a force of 1.0 eV/Å, net of any in the perfect cell, on an atom, so that state might gain up to some tenths of an eV by relaxing. With self-interaction taken out, the study in r²SCAN traps a hole 1.16 eV from the valence-band top, at a charge of 0. Methods can differ by half an eV or more on such a carrier, even on one structure.", "In the study in r²SCAN, the last electron at a charge of −2 is bound hardly more deeply, if at all, than one that traps itself in the perfect crystal, which gains 0.34 eV with its self-interaction avoided. So it may belong or pass to the host, and that charge may not be stable. In such a compound of Ta, HSE06's gap may be too wide as well as too narrow, and the levels' depths err with it.", "Another form of this crystal is 4 meV per atom lower, so this one may be unstable to a distortion that this supercell can't hold."]}, "run_times": {"this_property": ["Our DFT code, r²SCAN single point (10 atoms, 4×4×4 k-mesh): 10 s on 4 vCPUs (AMD EPYC).", "Our DFT code, HSE06 single point with band energies (10 atoms, 48 k-points, bands at 4 k-points): 37 s on 16 vCPUs (AMD EPYC).", "Our DFT code, r²SCAN single point with band energies (10 atoms, 5×5×5 k-mesh, bands at 4 k-points): 11 s on 4 vCPUs (AMD EPYC).", "Our DFT code, r²SCAN DFPT Γ-point phonons, permittivity and Born charges with their ground state (10 atoms, 4×4×4 k-mesh, further k-points of its own for the field's response): 16 s on 16 vCPUs (AMD EPYC).", "pydefect, finite-size charge corrections, 35 runs: 2 to 5 s each on 4 vCPUs, summing to 1.7 min.", "Its runs, timed or not, include those on the perfect crystal, and the semilocal search for the defect's structures."]}}